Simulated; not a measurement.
{"formula": "C6H8N2NiO4S", "space_group": "Cmcm", "property": "electric field gradients and quadrupole couplings", "method": {"name": "r²SCAN+rVV10", "program": "our DFT code", "known_error": "In our tests on 74 crystals, none a known magnet or with a U, 83 quadrupole couplings lay typically 10% from the measured ones, but small ones can be far off, and in four salts with nearly degenerate d orbitals Fe's Mössbauer splittings were mostly 1.6 to 3 times too large."}, "notes": ["The gradients are for atoms at rest. Vzz is the tensor's principal value of largest size. A coupling is the size of eQVzz/h, for the isotope's tabulated quadrupole moment Q (Stone, IAEA, INDC(NDS)-0833, 2021). A site's number counts its element's sites in the structure's order.", "The gradient at Ni is less sure than the known error says. In our repeats of gradients over 0.3 × 10²¹ V/m² that passed our other checks, our DFT code's and VASP's sizes differed by over a quarter at 17 of 48 sites of Ni and 12 of 44 of Ir, against 4% of all others.", "The gradients are those of the magnetic state, whose order, uneven filling of the orbitals or slight distortion can give a site a gradient or an asymmetry that the structure's symmetry forbids. Where it makes a site's atoms differ, the largest is given. An NQR line leaves out the hyperfine field of that order, which would split it.", "Our tests had no ²H, and no ¹⁴N in a molecule. Where water or a CH₃, NH₃ or NH₄ group turns, a measured coupling is an average, and can be far smaller.", "The remaining notes are on the crystal's structure and ground state.", "Without a U, the gap in r²SCAN+rVV10 of a compound with moments on an open d shell can be several times too narrow.", "r²SCAN+rVV10 can choose the wrong magnetic order, or give one to a crystal that really has none."], "values": {"sites": {"N": {"Vzz_1e21_V_per_m2": -5.51, "asymmetry": 0.44, "Vzz_axis": "at 70° to the line to its nearest atom, an H", "isotope": "14N", "quadrupole_coupling_size_MHz": 2.72, "highest_NQR_line_MHz": 2.34}, "H1": {"Vzz_1e21_V_per_m2": 3.34, "asymmetry": 0.09, "isotope": "2H", "quadrupole_coupling_size_MHz": 0.231, "highest_NQR_line_MHz": 0.178}, "H2": {"Vzz_1e21_V_per_m2": 2.85, "asymmetry": 0.08, "isotope": "2H", "quadrupole_coupling_size_MHz": 0.197, "highest_NQR_line_MHz": 0.152}, "Ni": {"Vzz_1e21_V_per_m2": 1.62, "asymmetry": 0.57, "isotope": "61Ni", "quadrupole_coupling_size_MHz": 6.36, "highest_NQR_line_MHz": 3.35}, "C1": {"Vzz_1e21_V_per_m2": -2.82, "asymmetry": 0.21}, "C2": {"Vzz_1e21_V_per_m2": 2.37, "asymmetry": 0.15}, "O1": {"Vzz_1e21_V_per_m2": 12.7, "asymmetry": 0.19, "isotope": "17O", "quadrupole_coupling_size_MHz": 7.85, "highest_NQR_line_MHz": 2.34}, "O2": {"Vzz_1e21_V_per_m2": 14.2, "asymmetry": 0.05, "isotope": "17O", "quadrupole_coupling_size_MHz": 8.82, "highest_NQR_line_MHz": 2.64}, "S": {"Vzz_1e21_V_per_m2": -0.63, "asymmetry": 0.59, "isotope": "33S", "quadrupole_coupling_size_MHz": 1.06, "highest_NQR_line_MHz": 0.561}}}, "structure": {"cell": {"a": 6.426, "b": 7.149, "c": 16.232}, "sites": [["N", "8f", 0, 0.1974, 0.1502], ["H", "16h", 0.1283, 0.2799, 0.1565], ["H", "16h", 0.1678, 0.4084, 0.5654], ["Ni", "4c", 0, 1.0182, 0.25], ["C", "8f", 0, 0.1006, 0.0734], ["C", "16h", 0.1873, 0.0498, 0.0366], ["O", "8f", 0, 0.2414, 0.6771], ["O", "8g", 0.1829, 0.5064, 0.25], ["S", "4c", 0, 0.633, 0.25]], "relaxed_in": "r²SCAN+rVV10", "starting_structure": "a measured one from the Crystallography Open Database"}, "ground_state": {"method": "r²SCAN+rVV10", "program": "our DFT code", "energy_above_hull_meV_per_atom": 160, "magnetic_order": "antiferromagnetic"}, "notes_on_the_results": {"notes": ["By Löwdin's projections, N's p orbital along the axis of Vzz holds 1.64 electrons, and the two across it 1.29 each on average. These counts move charge from anions to cations, so they compare only between sites with like neighbours, and to about 0.03 electron. In our tests such counts followed large changes of a gradient, but not always those of about 10%."]}, "run_times": {"this_property": ["Our DFT code, r²SCAN+rVV10 single point with electric field gradients (88 atoms, 64 k-points, spin-polarised): 73 s on 16 vCPUs (AMD EPYC).", "Our DFT code, r²SCAN+rVV10 single point (88 atoms, 64 k-points, spin-polarised): 2.0 min on 16 vCPUs (AMD EPYC).", "Together these used 52 vCPU-minutes."]}}